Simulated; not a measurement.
{"formula": "EuAlH5", "space_group": "P2_12_12_1", "property": "Mössbauer parameters", "of": {"nucleus": "151Eu"}, "method": {"name": "r²SCAN", "program": "dft", "known_error": "In our tests its isomer shifts missed 26 measured ones by 1.3 mm/s on average, of a range of 14."}, "notes": ["The parameters are for atoms at rest. Velocities are for the γ ray of 21.54 keV. The coupling is eQVzz, for the ground level's tabulated quadrupole moment Q of +903 mb (Stone, IAEA, INDC(NDS)-0833, 2021).", "The isomer shift is against EuF₃, from the density at the nucleus by a straight line that is fitted to the measured shifts of 26 sites. It spreads the shifts of Eu(II) about half as widely again as they are measured. For Eu(III) it has held only in oxides and a fluoride. Beside Cl and Br, r²SCAN left that ion partly divalent, and its shift 4 mm/s too low. We haven't compared this nucleus's calculated couplings with measured ones.", "Spin–orbit coupling is left out, which can move the gradients at and beside Eu. In our tests it moved some heavy elements' by next to nothing, and Bi's in Bi₂Se₃ by over half.", "The gradients are those of the magnetic state, whose order, uneven filling of the orbitals or slight distortion can give a site a gradient or an asymmetry that the structure's symmetry forbids.", "The remaining notes are on the crystal's structure and ground state.", "r²SCAN can make the volume of a compound of divalent Eu 5% too small.", "r²SCAN puts europium's filled 4f states too high, so the real gap may be much wider than r²SCAN's.", "r²SCAN can choose the wrong magnetic order, or give one to a crystal that really has none."], "caution": "The crystal's structure or ground state is in some doubt; see the notes after the results.", "structure": {"cell": {"a": 4.404, "b": 5.088, "c": 12.444}, "sites": [["Eu", "4a", 0.2115, 0.1396, 0.3408], ["Al", "4a", 0.1809, 0.1259, 0.0847], ["H", "4a", 0.02, 0.8859, 0.011], ["H", "4a", 0.0193, 0.8704, 0.4925], ["H", "4a", 0.125, 0.628, 0.3271], ["H", "4a", 0.1688, 0.1014, 0.6717], ["H", "4a", 0.1889, 0.6174, 0.6608]], "relaxed_in": "r²SCAN", "starting_structure": "a guess, made by putting other elements into another crystal's structure, and relaxing or resizing it with learned potentials"}, "values": {"sites": {"Eu": {"isomer_shift_mm_per_s": -12.8, "quadrupole_coupling_mm_per_s": -3.32, "Vzz_1e21_V_per_m2": -2.64, "asymmetry": 0.34, "Vzz_axis": "at 79° to its shortest bond (to H)"}}}, "ground_state": {"method": "r²SCAN", "program": "dft", "energy_above_hull_meV_per_atom": 0, "magnetic_order": "ferromagnetic"}, "notes_on_the_results": {"notes": ["No hyperfine field is given, since in our tests at Eu and Gd its contact part was 3 to 8 times the whole measured field.", "The remaining notes are on the crystal's structure and ground state.", "Learned potentials relaxed some other structures of this formula and put them higher, and DFT didn't calculate them, so one may still be lower."]}, "run_times": {"this_property": ["r²SCAN single point with electric field gradients (28 atoms, 168 k-points, spin-polarised): 54 s on 16 vCPUs (Intel Xeon)."]}}